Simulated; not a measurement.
{"formula": "MgCdTe2", "space_group": "R3m", "property": "point defect", "of": {"defect": "F on Te's site", "site": ["Te", "3a", 0, 0, 0.3725]}, "method": {"name": "r²SCAN+rVV10 supercell at one k-point, searched from several starting structures in PBEsol, corrected for its size, and set against HSE06's band edges", "program": "VASP 6.6.1, with our DFT code for the band edges and the permittivity, and pydefect 0.10.1 for the correction", "known_error": "Twenty donors' levels were 0.15 eV from measured ones on average, but the seven deeper than 0.1 eV were 0.4 off and the worst 1.4; formation energies were 0.5 eV off for Schottky and Frenkel pairs, nearly all in halides, and a like calculation of neutral oxygen vacancies was 0.8 eV off."}, "notes": ["F₂ is taken as no richer than at 1000 K and 1 bar, and all else is at 0 K.", "Only the nearest neighbours are listed, so longer bonds may be left out.", "The remaining notes are on the crystal's structure and ground state.", "The gap in r²SCAN+rVV10 is typically 20 to 30% too narrow, by our tests.", "With spin–orbit coupling a gap in r²SCAN+rVV10 is usually too narrow, so it needn't be nearer the real one than the gap without."], "caution": "Some of these results are doubtful; see the notes after them.", "values": {"host_band_gap_eV": 2.22, "stable_charges": [1, -1], "transition_levels": [{"charges": "+1/-1", "above_valence_band_eV": 1.5, "below_conduction_band_eV": 0.72}], "formation_energy_with_fermi_level_at_valence_band_top_eV": {"+1": 0.74, "-1": 3.74}, "formation_energy_with_fermi_level_in_mid_gap_eV": 1.84, "growth_for_these_energies": {"favours_the_defect": "most", "chemical_potentials_from_elements_at_0_K_eV": {"F": -5.3, "Te": -1.03}, "in_equilibrium_with": ["elemental Cd", "solid MgF₂ from the Materials Project"]}}, "structure": {"cell": {"a": 4.585, "c": 22.399}, "sites": [["Mg", "3a", 0, 0, 0], ["Cd", "3a", 0, 0, 0.4986], ["Te", "3a", 0, 0, 0.3725], ["Te", "3a", 0, 0, 0.8755]], "relaxed_in": "r²SCAN+rVV10", "starting_structure": "a calculated one from the Alexandria database"}, "ground_state": {"method": "r²SCAN+rVV10", "program": "our DFT code", "energy_above_hull_meV_per_atom": 2, "magnetic_order": "none"}, "notes_on_the_results": {"notes": ["Charges from +1 to −1 were calculated, in a supercell of 48 atoms whose images lie 12.1 Å apart. There, at one mean-value k-point, away from Γ, VASP relaxed ten defect structures with PBEsol, and then, with r²SCAN+rVV10, the best at each charge that the defect held. A relaxation stops, often at its first step in the second functional, once it is predicted to gain under 4 meV more in the first or 8 meV in the second, and that gain is counted. One that runs out of steps may have up to 50 meV left. The size correction (after Kumagai and Oba) uses a static permittivity of 8.6 to 8.7 by axis. Of two sites it is on the one that is lowest at a charge of +1, by 0.19 eV in PBEsol. Its other charges were started only there, and on another site its levels may differ.", "Aligned by the mean electrostatic potential, HSE06's valence-band top lies 0.25 eV below r²SCAN+rVV10's, and its conduction-band bottom 0.13 eV above r²SCAN+rVV10's, whose gap is 1.84 eV with the supercell's settings. These values leave out spin–orbit coupling, which narrows the ground state's gap by 0.26 eV. Unless it is said below, a deep level stays put while those edges move, so its depth changes by that edge's shift.", "The level (+1/−1) takes more than one electron at once (negative U), and there the charge 0 lies 0.16 eV higher with its electron self-trapped (and its self-interaction taken out).", "At a charge of +1, it has 2 Mg at 1.91 Å, where Te had 3 Mg at 2.79 Å and 1 Cd at 2.82 Å (of which 1 Mg is now 4.32 Å away and 1 Cd is now 4.42 Å away), and lies 1.2 Å off the site, and one Cd atom has moved 0.8 Å away from the defect's site. At a charge of −1, it has 2 Mg at 1.91 Å, where Te had 3 Mg at 2.79 Å and 1 Cd at 2.82 Å (of which 1 Mg is now 3.72 Å away and 1 Cd is now 3.24 Å away), and lies 1.5 Å off the site, and one Cd atom has moved 1.3 Å towards the defect's site.", "These energies put the crystal 2 meV per atom above its competing phases of other formulas, which is within the functional's error, so it is taken as level with them, which narrows the chemical potentials' range or fixes them.", "The following capture's numbers are only for information, and aren't settled, since one of its two states is never stable. At a charge of 0 the defect can capture a hole from the valence-band top, which frees 1.66 eV. The atoms then move, by 14.3 amu^½ Å in mass-weighted distance, and give 0.98 eV to phonons, so the emission peaks at 0.68 eV. Of that relaxation, 0.09 eV is the correction for the cell's size, mostly for the ions' polarisation beyond it. The motion and its forces are only those within the cell. By the forces that set off that motion, the phonons' mean energy is 14 meV, and so the Huang–Rhys factor is 72. That makes the band 0.27 eV wide at half its height in the cold, and 0.54 eV at 300 K. The two states' parabolas cross 0.12 eV up, which is the classical barrier to capture without light. Any error in HSE06's gap passes into these energies. This capture is at the level (+1/0), 1.66 eV above the valence-band top and 0.56 eV below the conduction-band bottom. That isn't among the levels above, since the state at a charge of 0 misses being stable by 0.16 eV where it comes nearest. In that state the electron traps itself. 42% of its orbital is on one Cd, with 33% in all on three Te nearby. The Cd's 3 bonds to Te, of 2.75 Å, lengthen by 0.18 Å. The Cd moves 1.20 Å relative to those neighbours.", "With the Fermi level at the valence-band top, the formation energy is 2.40 eV at a charge of 0. By these runs that charge is never stable."]}, "run_times": {"this_property": ["Our DFT code, r²SCAN single point, 2 runs (4 atoms): 4 s (64 k-points) and 8 s (256 k-points) on 4 vCPUs (AMD EPYC).", "Our DFT code, r²SCAN single point with band energies, 3 runs (4 atoms): from 4 s (196 k-points, bands at 4 k-points) to 11 s (64 k-points, bands at 68 k-points) on 4 vCPUs (AMD EPYC), summing to 20 s.", "Our DFT code, HSE06 single point (4 atoms, 64 k-points): 15 s on 16 vCPUs (AMD EPYC).", "Our DFT code, r²SCAN DFPT Γ-point phonons, permittivity and Born charges with their ground state (4 atoms, 108 k-points, 500-point k-mesh for the density and further k-points of its own for the field's response): 48 s on 4 vCPUs (AMD EPYC).", "pydefect, finite-size charge corrections, 12 runs: 1 to 4 s each on 4 vCPUs (AMD EPYC), summing to 29 s.", "Its runs, timed or not, include those on the perfect crystal, and any on an element, but not those behind its hull of competing phases."]}}